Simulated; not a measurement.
{"formula": "Na2InGaBr4", "space_group": "P2/m", "property": "spin–orbit splittings at the band edges", "method": {"name": "r²SCAN with spin–orbit coupling", "program": "dft", "known_error": "In our tests on 11 semiconductors with no atom heavier than tellurium, r²SCAN's split-off energies were typically 5% under the measured ones (in Carrier and Wei, arXiv:cond-mat/0403409), while its gaps are usually too narrow, and its spin splittings have had only one test against measurement (Sakano et al., arXiv:1205.3005)."}, "notes": ["The bands, and so the gap, were made self-consistent with spin–orbit coupling, with no atom moved.", "The crystal has an inversion, which with time reversal keeps every level twofold, so no band's spins are split.", "Coordinates of k are in the reciprocal axes of the conventional cell.", "The remaining notes are on the crystal's structure and ground state.", "The gap of a halide in r²SCAN+rVV10 is typically 25 to 35% too narrow, by our tests."], "values": {"r²SCAN_gap_without_the_coupling_eV": 2.58, "r²SCAN_gap_with_the_coupling_eV": 2.55, "valence_top_at": "zone-boundary point k = (0, 0, 0.5)", "conduction_bottom_at": "zone-boundary point k = (0.5, 0.5, −0.5)", "valence_spin_splitting_meV": 0, "valence_spin_splitting_coefficient_α_eV_Å": 0, "conduction_spin_splitting_meV": 0, "conduction_spin_splitting_coefficient_α_eV_Å": 0}, "structure": {"cell": {"a": 7.422, "b": 4.268, "c": 7.775, "beta": 108.42}, "sites": [["Na", "1a", 0, 0, 0], ["Na", "1e", 0.5, 0.5, 0], ["In", "1f", 0, 0.5, 0.5], ["Ga", "1g", 0.5, 0, 0.5], ["Br", "2m", 0.267, 0, 0.78], ["Br", "2n", 0.2495, 0.5, 0.227]], "relaxed_in": "r²SCAN+rVV10", "starting_structure": "a calculated one from the Alexandria database"}, "ground_state": {"method": "r²SCAN+rVV10", "program": "dft", "energy_above_hull_meV_per_atom": 90, "magnetic_order": "none"}, "notes_on_the_results": {"notes": ["Without the coupling, neither edge is a threefold level that lies clear of the other bands, so no split-off energy is given."]}, "run_times": {"this_property": ["r²SCAN single point, 2 runs (8 atoms): 10 s (48 k-points) and 20 s (168 k-points) on 4 vCPUs (Intel Xeon).", "r²SCAN single point with band energies, 3 runs (8 atoms, 48 k-points): from 12 s (bands at 17 k-points) to 21 s (bands at 109 k-points) on 4 vCPUs (Intel Xeon), summing to 49 s.", "r²SCAN+SOC single point with band energies (8 atoms, 48 k-points, with a search for the band edges over many further k-points): 10 s on 16 vCPUs (Intel Xeon).", "Together these used 7.9 vCPU-minutes."]}}